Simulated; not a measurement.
{"formula": "Cd2SiTe4", "space_group": "I-42m", "property": "band gap", "method": {"name": "HSE06, without phonons or spin–orbit coupling, but for the values that name the coupling", "program": "dft", "known_error": "In our tests on 150 semiconductors to which it gave 1 to 4 eV, HSE06 missed the measured gap by 0.3 eV on average, and was up to about 1 eV too narrow in ionic ones."}, "notes": ["The change that spin–orbit coupling makes to the gap is from HSE06 made self-consistent with it.", "In our tests on 16 gaps under 4 eV, HSE06 with the coupling was 0.2 eV narrower than measured on average, and it can be 1 eV narrower in an ionic crystal.", "Coordinates of k are in the reciprocal axes of the conventional cell."], "structure": {"cell": {"a": 6.505, "c": 11.218}, "sites": [["Cd", "4d", 0, 0.5, 0.25], ["Si", "2a", 0, 0, 0], ["Te", "8i", 0.2431, 0.2431, 0.1038]], "relaxed_in": "r²SCAN+rVV10", "starting_structure": "a calculated one, made by putting other elements into a structure from the Materials Project or the Crystallography Open Database and relaxing it with the learned potential PET-OMat"}, "values": {"band_gap_eV": 2.35, "gap_type": "indirect", "valence_top_at": "zone-boundary point k = (0.5, 0.5, 0)", "conduction_bottom_at": "zone-boundary point k = (0, 0, 1)", "least_direct_gap_eV": 2.44, "least_direct_gap_at": "Γ", "band_gap_with_spin_orbit_eV": 2.13, "gap_type_with_spin_orbit": "indirect, but nearly direct", "least_direct_gap_with_spin_orbit_eV": 2.14}, "ground_state": {"method": "r²SCAN+rVV10", "program": "dft", "energy_above_hull_meV_per_atom": 12, "band_gap_eV": 1.87, "band_gap_with_spin_orbit_eV": 1.71, "magnetic_order": "none"}, "run_times": {"this_property": ["HSE06 single point with band energies, 2 runs (7 atoms): 16 s (16 k-points, bands at 1 k-point) and 42 s (75 k-points, bands at 7 k-points) on 16 vCPUs (Intel Xeon).", "HSE06+SOC single point with band energies (7 atoms, 16 k-points, bands at 1 k-point): 35 s on 16 vCPUs (AMD EPYC).", "Together these used 25 vCPU-minutes."]}}